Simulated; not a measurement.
{"formula": "La6As3SeS2", "space_group": "C2/m", "property": "Bader charges", "method": {"name": "r²SCAN+rVV10, with Bader's analysis of the density", "program": "our DFT code", "known_error": "In our tests on over 100 crystals, our DFT code's and VASP's mean charges of an element differed by 0.01 e in the median, and by about 0.3 e at most, in perchlorates, where our DFT code's match a calculation with all the electrons."}, "notes": ["A Bader charge is not an oxidation state: in a salt it's usually smaller, and in an alloy it also counts how the atoms share the space.", "Our own script averages the atoms' charges, and gives any maximum of the density on a bond between two like atoms of a non-metal or metalloid to those atoms.", "Electrons between the atoms, as in an electride, count as an atom's unless the density has a maximum there."], "structure": {"cell": {"a": 18.65, "b": 4.291, "c": 8.559, "beta": 102.85}, "sites": [["La", "4i", 0.1672, 0, 0.0822], ["La", "4i", 0.169, 0, 0.5859], ["La", "4i", 0.4991, 0, 0.2441], ["As", "2a", 0, 0, 0], ["As", "4i", 0.3342, 0, 0.6672], ["Se", "2c", 0, 0, 0.5], ["S", "4i", 0.3328, 0, 0.1662]], "relaxed_in": "r²SCAN+rVV10", "starting_structure": "a calculated one from the Alexandria database"}, "values": {"mean_charges_e": {"La": 1.63, "As": -1.77, "Se": -1.44, "S": -1.51}, "mean_basin_volumes_Å3": {"La": 23.0, "As": 34.3, "Se": 32.9, "S": 30.1}}, "ground_state": {"method": "r²SCAN+rVV10", "program": "our DFT code", "energy_above_hull_meV_per_atom": 5, "magnetic_order": "none"}, "run_times": {"this_property": ["Our DFT code, r²SCAN+rVV10 single point with Bader charges (12 atoms, 288 k-points): 19 s on 16 vCPUs (AMD EPYC)."]}}